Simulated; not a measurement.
{"formula": "Cs2LiGeBr5", "space_group": "Cmc2_1", "property": "Bader charges", "method": {"name": "r²SCAN+rVV10, with Bader's analysis of the density", "program": "our DFT code", "known_error": "In our tests on over 100 crystals, our DFT code's and VASP's mean charges of an element differed by 0.01 e in the median, and by about 0.3 e at most, in perchlorates, where our DFT code's match a calculation with all the electrons."}, "notes": ["Sites are numbered by element in the order of the structure's list, and are given only where an element's atoms differ by 0.05 e or more.", "A Bader charge is not an oxidation state: in a salt it's usually smaller, and in an alloy it also counts how the atoms share the space.", "Our own script averages the atoms' charges, and gives any maximum of the density on a bond between two like atoms of a non-metal or metalloid to those atoms.", "The remaining notes are on the crystal's structure and ground state.", "The gap of a halide in r²SCAN+rVV10 is typically 25 to 35% too narrow, by our tests."], "structure": {"cell": {"a": 4.322, "b": 20.305, "c": 14.147}, "sites": [["Cs", "4a", 0, 0.1009, 0], ["Cs", "4a", 0, 0.1314, 0.3887], ["Li", "4a", 0, 0.432, 0.2263], ["Ge", "4a", 0, 0.2136, 0.6708], ["Br", "4a", 0, 0.0632, 0.6329], ["Br", "4a", 0, 0.2758, 0.0415], ["Br", "4a", 0, 0.3093, 0.3054], ["Br", "4a", 0, 0.3397, 0.6908], ["Br", "4a", 0, 0.4985, 0.3699]], "relaxed_in": "r²SCAN+rVV10", "starting_structure": "a calculated one from the Alexandria database"}, "values": {"mean_charges_e": {"Cs": 0.84, "Li": 0.9, "Ge": 1.01, "Br": -0.72}, "charges_of_unlike_sites_e": {"Br1": -0.82, "Br2": -0.62, "Br3": -0.67, "Br4": -0.64, "Br5": -0.84}, "mean_basin_volumes_Å3": {"Cs": 37.8, "Li": 3.9, "Ge": 18.6, "Br": 41.7}}, "ground_state": {"method": "r²SCAN+rVV10", "program": "our DFT code", "energy_above_hull_meV_per_atom": 46, "magnetic_order": "none"}, "run_times": {"this_property": ["Our DFT code, r²SCAN+rVV10 single point with Bader charges (18 atoms, 81 k-points): 25 s on 16 vCPUs (Intel Xeon)."]}}